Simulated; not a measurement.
{"formula": "Ca2RuPtN", "space_group": "P4/mmm", "property": "electric field gradients and quadrupole couplings", "method": {"name": "r²SCAN", "program": "our DFT code", "known_error": "In our tests on 74 crystals, 83 quadrupole couplings of various elements lay typically 10% from the measured ones, and within 25% four times in five, though small ones can be far off."}, "notes": ["The gradients are for atoms at rest. Vzz is the tensor's principal value of largest size. A coupling is the size of eQVzz/h, for the isotope's tabulated quadrupole moment Q (Stone, IAEA, INDC(NDS)-0833, 2021).", "Spin–orbit coupling is left out, which can move the gradients at and beside Pt. In our tests it moved some heavy elements' by next to nothing, and Bi's in Bi₂Se₃ by over half."], "caution": "Some of these results are doubtful; see the notes after them.", "structure": {"cell": {"a": 4.877, "c": 3.757}, "sites": [["Ca", "2e", 0, 0.5, 0.5], ["Ru", "1a", 0, 0, 0], ["Pt", "1c", 0.5, 0.5, 0], ["N", "1b", 0, 0, 0.5]], "relaxed_in": "r²SCAN", "starting_structure": "a calculated one from the Alexandria database"}, "values": {"sites": {"Ca": {"Vzz_1e21_V_per_m2": -3.6, "asymmetry": 0.87, "isotope": "43Ca", "quadrupole_coupling_size_MHz": 3.55, "highest_NQR_line_MHz": 0.699}, "Ru": {"Vzz_1e21_V_per_m2": -18.2, "asymmetry": 0.0, "isotope": "101Ru", "quadrupole_coupling_size_MHz": 203, "highest_NQR_line_MHz": 60.9}, "Pt": {"Vzz_1e21_V_per_m2": null}, "N": {"Vzz_1e21_V_per_m2": -4.46, "asymmetry": 0.0, "Vzz_axis": "along c (towards a neighbouring Ru)", "isotope": "14N", "quadrupole_coupling_size_MHz": 2.21, "highest_NQR_line_MHz": 1.65}}}, "ground_state": {"method": "r²SCAN", "program": "our DFT code", "energy_above_hull_meV_per_atom": 134, "magnetic_order": "none"}, "repeats": [{"of": "a calculation of field gradients", "report": ["Where the record gives no value, any figure that this repeat has for it isn't a value either.", "Electric field gradients at N, by VASP in r²SCAN, for the crystal at rest. Vzz is the tensor's principal value of largest size, in 10²¹ V/m², and η its asymmetry. C_Q is the size of eQVzz/h, for ¹⁴N, which has spin 1 and Q = +20.44 mb. Every atom is held where it was in our DFT code's calculation of the field gradients.", "N: Vzz = −4.65 along c (towards a neighbouring Ru) and η = 0, so ¹⁴N has C_Q = 2.30 MHz and its highest NQR line at 1.72 MHz.", "Vzz at other sites: Ca −3.51 (with η = 0.87, so of unsure sign), Ru −24.7, Pt +20.3. Vzz at Pt is unsure, since it's what is left of large parts that cancel, on which our codes have disagreed.", "Spin–orbit coupling is left out, which can move the gradients at and beside Pt.", "In our tests in r²SCAN, gradients of over 10²¹ V/m² differed between the two codes by 2.5% in the median, and by 14% or more at one site in ten.", "The number of sites follows from the structure, which the repeat holds, so it isn't checked."]}], "notes_on_the_results": {"notes": ["In 10²¹ V/m², Vzz comes out as +16.9 (asymmetry 0.00) at Pt. That isn't given as a value, since it's what is left of large parts that cancel, on which our codes have disagreed.", "By Löwdin's projections, N's p orbital along the axis of Vzz holds 1.45 electrons, and the two across it 1.34 each on average. These counts move charge from anions to cations, so they compare only between sites with like neighbours, and to about 0.03 electron. In our tests an imbalance of under 0.2 electron followed the gradient poorly.", "At Ca and Ru, a coarser mesh of k-points may change the gradient by up to a quarter, or by 0.04 × 10²¹ V/m² where it is small.", "Where the asymmetry is near 1, Vzz's sign and axis say little."]}, "run_times": {"this_property": ["Our DFT code, r²SCAN single point with electric field gradients, 2 runs (5 atoms): 25 s (1,944 k-points) and 45 s (4,320 k-points) on 4 vCPUs (Intel Xeon).", "Our DFT code, r²SCAN single point (5 atoms, 882 k-points): 19 s on 4 vCPUs (Intel Xeon).", "Together these used 5.9 vCPU-minutes."]}}